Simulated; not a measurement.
{"formula": "C10H20I8S4", "space_group": "P-1", "property": "relaxed structure and formation energy", "method": {"name": "r²SCAN+rVV10", "program": "dft", "known_error": "On molecular and organic crystals with hydrogen in our tests, none with a Hubbard U, it put 14 formation energies 0.1 eV per atom below their measured enthalpies, and made volumes 5% too small, on average. Its competing phases and elements may have used any of our builds. Put on one zero, their energies agreed within 0.13 meV per atom in nine of ten, but about one magnetic run in fifty ended in another state."}, "notes": ["The values with spin–orbit coupling rest on a further run, with no atom moved. All the others leave it out.", "The hull is built from a list of measured and predicted phases of these elements, in the same method. Most of those were relaxed by a learned potential and then loosely by DFT, which in a few left the potential's cell as it was.", "The formation energy leaves out zero-point energy, which matters with so much hydrogen.", "The cohesive energy is relative to free atoms, and not to free molecules.", "The groups are judged by their atoms' distances, and leave out bonds to metals.", "A label such as C1 counts that element's sites, in the structure's order.", "The formation energy is relative to graphite, H₂ molecules, orthorhombic S₈ and solid I₂.", "Our list of phases has no other structure of this formula, so none was compared.", "In a crystal of molecules, the gap in r²SCAN+rVV10 was typically 35 to 45% narrower than by G₀W₀ in our tests.", "With spin–orbit coupling a gap in r²SCAN+rVV10 is usually too narrow, so it needn't be nearer the real one than the gap without."], "values": {"formation_energy_eV_per_atom": -0.118, "energy_above_hull_meV_per_atom": 35, "cohesive_energy_eV_per_atom": 3.64, "band_gap_eV": 2.11, "gap_is_direct": false, "least_direct_gap_eV": 2.17, "density_g_per_cm3": 3.14, "volume_Å3_per_atom": 16.15, "magnetic_order": "none", "formation_energy_with_spin_orbit_eV_per_atom": -0.116, "band_gap_with_spin_orbit_eV": 1.94, "least_direct_gap_with_spin_orbit_eV": 2.0, "covalent_groups_of_non_metals_per_formula_unit": {"C10H20I4S4": 1, "I2": 2}, "dimensions_of_bonding": 0, "is_polar": false, "nearest_neighbours_Å": {"C–H": 1.09, "C–S": 1.81, "S–I": 2.74, "I–I": 2.83}, "neighbours": {"C1, C2, C3 and C4": "2 H at 1.09 Å (108 to 109° apart), 1 C at 1.52 to 1.53 Å and 1 S at 1.81 to 1.82 Å (C–C–S 109 to 114°)", "C5": "2 H at 1.09 Å (107° apart) and 2 C at 1.52 and 1.53 Å (C–C–C 113°)", "H1, H2, H3, H4, H5, H6, H7, H8, H9 and H10": "1 C at 1.09 Å", "S1 and S2": "2 C at 1.81 to 1.82 Å (99 to 101° apart) and 1 I at 2.74 to 2.79 Å", "I1 and I4": "1 S at 2.74 to 2.79 Å and 1 I at 2.83 to 2.85 Å (S–I–I 173 to 177°)", "I2 and I3": "1 I at 2.83 to 2.85 Å"}, "lowest_mixture_of_other_formulas": [{"formula": "CH4", "space_group": "I-43m", "share_of_atoms": 0.595, "formation_energy_eV_per_atom": -0.258, "structure_is_from": "the Materials Project"}, {"formula": "I2", "share_of_atoms": 0.191}, {"formula": "C", "share_of_atoms": 0.119}, {"formula": "S", "share_of_atoms": 0.095}], "energy_above_that_mixture_meV_per_atom": 35}, "measured": ["Measured at 150 K: a = 8.355 Å, b = 9.109 Å, c = 10.290 Å, α = 64.20°, β = 77.53° and γ = 82.95° (Blake et al., Acta Crystallographica C, 1997; COD 2006263). The relaxed volume is 1.4% smaller. In the measured cell, the relaxed fractional coordinates put every atom but H within 0.13 Å of its measured place, and every H within 0.21 Å. A measured place of H is often rough, above all where it was found with X-rays, which hardly see H and put it too near the atom that it is bonded to.", "Measured: volume 16.38 Å³/atom (150 K, diffraction)."], "structure": {"cell": {"a": 8.367, "b": 8.976, "c": 10.145, "alpha": 65.22, "beta": 79.14, "gamma": 82.7}, "sites": [["C", "2i", 0.0586, 0.1775, 0.3157], ["C", "2i", 0.1082, 0.7434, 0.7193], ["C", "2i", 0.2212, 0.3322, 0.0278], ["C", "2i", 0.3447, 0.4892, 0.7614], ["C", "2i", 0.3451, 0.4548, 0.9219], ["H", "2i", 0.0694, 0.1452, 0.4303], ["H", "2i", 0.08, 0.0662, 0.2945], ["H", "2i", 0.0976, 0.3759, 0.0035], ["H", "2i", 0.124, 0.7264, 0.8293], ["H", "2i", 0.2019, 0.8236, 0.641], ["H", "2i", 0.2458, 0.2111, 0.0242], ["H", "2i", 0.3242, 0.5693, 0.938], ["H", "2i", 0.3844, 0.3799, 0.7399], ["H", "2i", 0.4248, 0.5878, 0.6884], ["H", "2i", 0.468, 0.4055, 0.9455], ["S", "2i", 0.1423, 0.5443, 0.7085], ["S", "2i", 0.225, 0.3112, 0.213], ["I", "2i", 0.195, 0.6663, 0.4023], ["I", "2i", 0.2291, 0.8274, 0.0929], ["I", "2i", 0.2476, 0.1483, 0.6625], ["I", "2i", 0.4798, 0.0828, 0.2818]], "relaxed_in": "r²SCAN+rVV10", "before_relaxation": {"source": "a measured one from the Crystallography Open Database", "space_group": "P-1", "cell": {"a": 8.355, "b": 9.109, "c": 10.29, "alpha": 64.2, "beta": 77.53, "gamma": 82.95}, "sites": [["C", "2i", 0.0606, 0.1768, 0.3154], ["C", "2i", 0.1051, 0.7488, 0.7155], ["C", "2i", 0.2279, 0.3307, 0.0255], ["C", "2i", 0.3425, 0.4991, 0.754], ["C", "2i", 0.3469, 0.4632, 0.9134], ["H", "2i", 0.0611, 0.1425, 0.4208], ["H", "2i", 0.0777, 0.0775, 0.2971], ["H", "2i", 0.1154, 0.3616, 0.0044], ["H", "2i", 0.1162, 0.7374, 0.8134], ["H", "2i", 0.1909, 0.8224, 0.6417], ["H", "2i", 0.2606, 0.2258, 0.0187], ["H", "2i", 0.3188, 0.5649, 0.9272], ["H", "2i", 0.387, 0.4024, 0.736], ["H", "2i", 0.4142, 0.5913, 0.6873], ["H", "2i", 0.4598, 0.4278, 0.9321], ["S", "2i", 0.1371, 0.5491, 0.7111], ["S", "2i", 0.2321, 0.3087, 0.2082], ["I", "2i", 0.1918, 0.6717, 0.3961], ["I", "2i", 0.2316, 0.8284, 0.0943], ["I", "2i", 0.2569, 0.1584, 0.6522], ["I", "2i", 0.4856, 0.0726, 0.2841]]}}, "notes_on_the_results": {"notes": ["DFT reaches this structure both by itself and after a learned potential has taken the relaxation's first steps. No distortion of lower symmetry was looked for, except any that an order of spins or orbitals brings, so the crystal may be unstable against one.", "The strongest bonds, judged by their lengths, form separate C₁₀H₂₀S₄I₈ groups, and the shortest contact between those is H–H at 2.36 Å. Between atoms other than H it is C–C at 3.61 Å.", "No moments survive from a start with parallel spins.", "The band gap is indirect, from the zone-boundary point k = (0.5, 0, 0.5) to the zone-boundary point k = (0, 0, 0.5). The least direct gap lies at a point near k = (0.33, −0.08, 0.42). Here k is in the reciprocal axes of the conventional cell."]}, "run_times": {"relaxation_and_ground_state": ["The learned potential PET-MAD, first guess at the structure, which DFT may not use (42 atoms): 36 s on 4 vCPUs (AMD EPYC).", "r²SCAN+rVV10 single point, 3 runs (42 atoms): from 4 s (12 k-points) to 12 s (18 k-points, spin-polarised) on 16 vCPUs (AMD EPYC), summing to 27 s.", "r²SCAN+rVV10 relaxation, 5 runs (42 atoms): from 19 s (18 k-points, 2 steps) to 48 s (75 k-points, 2 steps) on 16 vCPUs (Intel Xeon), summing to 2.7 min.", "r²SCAN+rVV10 single point with band energies, 3 runs (42 atoms, 18 k-points): from 12 s (bands at 15 k-points) to 58 s (bands at 75 k-points) on 16 vCPUs (Intel Xeon), summing to 1.9 min.", "r²SCAN+rVV10+SOC single point with band energies, 2 runs (42 atoms, 12 k-points): 38 s (bands at 13 k-points) and 71 s (with a search for the band edges over many further k-points) on 16 vCPUs (Intel Xeon).", "Together these used 1.9 vCPU-hours."]}}